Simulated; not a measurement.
{"formula": "SeS2", "space_group": "P1", "property": "core-level binding energy in X-ray photoemission", "of": {"line": "S 2p3/2"}, "method": {"name": "HSE06 without the valence electrons' spin–orbit coupling, with a core electron taken out of one atom in a supercell of 36 atoms, and the valence electrons relaxed (ΔSCF)", "program": "dft", "known_error": "In our tests without moments, this calculation in HSE06 missed 25 measured lines of B to Ti by 0.45 eV on average, mostly on the low side."}, "notes": ["The hole leaves the supercell charged. The DFT code adds 0.40 eV for its periodic images, with the electrons' permittivity of 4.2 to 6.0 that it gives in r²SCAN.", "Counted from the valence band's top, an energy tells as much of that top as of the atom's charge, and a spectrum that is counted from the Fermi level would lie higher.", "The sites of S are numbered as the structure lists them, and a value without a site is the mean over its atoms.", "The energies are the calculation's own, with no measured line to set their scale. In the supercell, the DFT code's search for a lower state of the electrons was off. Satellites, vibrations and surfaces are left out.", "The remaining notes are on the crystal's structure and ground state.", "The gap in r²SCAN+rVV10 is typically 20 to 30% too narrow, by our tests."], "structure": {"cell": {"a": 4.532, "b": 6.285, "c": 6.257, "alpha": 78.89, "beta": 88.56, "gamma": 69.65}, "sites": [["Se", "1a", 0, 0, 0], ["Se", "1a", 0.0176, 0.0066, 0.3744], ["S", "1a", 0.1636, 0.3077, 0.3815], ["S", "1a", 0.5703, 0.2996, 0.8747], ["S", "1a", 0.7155, 0.5695, 0.7451], ["S", "1a", 0.752, 0.5701, 0.4123]], "relaxed_in": "r²SCAN+rVV10", "starting_structure": "a calculated one from the Alexandria database"}, "values": {"binding_energy_from_the_valence_band_top_eV": 161.9, "binding_energy_from_the_valence_band_top_by_site_eV": {"S1": 161.72, "S2": 161.89, "S3": 162.03, "S4": 161.99}, "counted_from": "the valence band's top"}, "ground_state": {"method": "r²SCAN+rVV10", "program": "dft", "energy_above_hull_meV_per_atom": 45, "magnetic_order": "none"}, "notes_on_the_results": {"notes": ["The same calculation in plain r²SCAN gives a mean of 164.26 eV. Part of that difference is the core's own, and alike in all of the element's crystals."]}, "run_times": {"this_property": ["HSE06 single point (6 atoms, 48 k-points): 22 s on 16 vCPUs (AMD EPYC).", "r²SCAN DFPT permittivity and Born charges with their ground state (6 atoms, 112 k-points, further k-points of its own for the field's response): 22 s on 16 vCPUs (AMD EPYC).", "pydefect, image-charge correction: 3 s on 4 vCPUs (AMD EPYC).", "HSE06 ΔSCF core-level binding energy from a ground state and a spin-polarised core-hole run, 4 runs (36 atoms, 8 k-points): 26 to 42 min each on 32 vCPUs, summing to 2.3 h.", "r²SCAN+rVV10 single point (6 atoms, 48 k-points): 6 s on 4 vCPUs (AMD EPYC).", "r²SCAN single point (6 atoms, 48 k-points): 8 s on 4 vCPUs (AMD EPYC).", "r²SCAN ΔSCF core-level binding energy from a ground state and a spin-polarised core-hole run, 4 runs (36 atoms, 8 k-points): 54 to 56 s each on 16 vCPUs (AMD EPYC), summing to 3.7 min.", "Together these used 76 vCPU-hours."]}}